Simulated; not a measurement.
{"material": "Hf0.5Zr0.5O2 with Er on 6.25% of the cation sites and compensating vacancies on 1.56% of the O sites, as a (111) film at 0% biaxial strain", "series": ["Hf0.5Zr0.5O2 with 2 X on cation sites and 1 anion vacancy, in a cell of 32 formula units, as a (111) film at 0% strain: the element X changes", "Fluorite oxides with 2 Er on cation sites and 1 anion vacancy, in a cell of 32 formula units, as a (111) film at 0% strain: the host changes", "Hf0.5Zr0.5O2 with 2 Er on cation sites and 1 anion vacancy, in a cell of 32 formula units, as a (111) film: the strain changes"], "method": "Plane-wave PAW DFT in our DFT code, with static nuclei, in a neutral periodic cell of 32 formula units, Hf15Zr15Er2O63. Structures were searched with the learned potential PET-MAD, which also proposed the steps, and relaxed on r²SCAN+rVV10's forces at the k-point (¼, ¼, ¼). Values in r²SCAN, PBEsol and LDA are each relaxed again in that functional, on its own lattice, and HSE06's are single points on the r²SCAN+rVV10 structures. Energies, gaps and charges are taken on four k-points that include Γ, after a search for lower electronic states, which also tries spin in the main method, and in the others if the gap is narrow. A gap is between the last filled and the first empty level there, a defect's included. The smooth cutoff is centred at 570 eV, or 510 eV in HSE06. The film is a bulk cell with no surfaces, whose plane is held at this strain from the same composition's stress-free polar phase (positive is tensile). It can stretch and shear out of that plane. The polar phase's long axis is a, its polar and spacer layers alternate along b, and its polar axis is c. Space groups are those of the pure oxides. The starting state was tested for a plateau by relaxing its atoms further, towards 0.001 eV/Å, and then its cell if they moved, and any fall of over 0.5 meV per formula unit was kept. The reversed states and any minimum on a route weren't tested so. The cations are in one fixed quasi-random arrangement. The 4f shell of Er is held in the core. Coordinations are Hoppe's effective ones, with their weighted bond lengths. The dopants' and vacancies' sites aren't searched again in the reversed state, so it can differ in energy. Uniform reversal is a climbing elastic band on which the rows of anions along c are held in step, as is the ions' net shift along a and b. The atoms are otherwise free. A barrier is its top over the starting state. That top wasn't tested for a second unstable direction, so a lower way may lie beside it. The polarisation is half the charge that a reversal moves along c, by Berry phases. Those phases, and the images' and the reversed state's energies, are at (¼, ¼, ¼). The steepest slope is the field along c at which the band's own path would run downhill throughout. Nothing is relaxed in a field, so it only estimates the intrinsic coercive field. Real films switch by nuclei and moving walls, at lower fields. The free path holds no atoms, and its barrier depends on the cell's size. It was searched with PET-MAD, on which its way between the saddles rests. The other methods have only the saddle that is highest in the main one.", "known_errors": ["The checks against measurements give mean differences, for r²SCAN+rVV10 unless another method is named. Our marks were set beforehand. A value's is in brackets, and changes between compositions or stresses have to be within 50% of their size, with 80% going the right way.", "The polarisation by the tetragonal route, against spontaneous ones inferred from Y-doped HfO2 films: 12% off on 3 values (mark 20%). This met our marks.", "That polarisation, against √3 times the remanent one of (111) HfO2 films with Ce, Y or Zr: 2.1 times as large on 5 values (mark 20%); the changes are 46% off; 2 of 2 go the right way. This missed our marks. A remanent value counts only the part of a film that is polar and switches.", "The steepest slope of a uniform reversal's energy against its polarisation, on the route where it's least, against the coercive fields along c of (111) HfO2 films with Ce, Y or Zr: 7.7 times as large on 5 values (mark 50%). This missed our marks. Films switch by nuclei and moving walls.", "Barriers have no measured values. Other dopants weren't checked, nor the effects of vacancies or strain.", "VASP's r²SCAN+rVV10 differs by 4% on 22 barriers (of 74 meV per formula unit on average).", "In undoped crystals, on 24 barriers (of 106 meV per formula unit on average), the differences from the RPA are 5% for r²SCAN+rVV10, 7% for r²SCAN, 5% for PBEsol, 9% for LDA and 12% for HSE06.", "The free path is searched twice, the second time harder, and the lower sound one is kept. ", "Our DFT code warns that the Berry phases' mesh is coarse, but 2×2×4 k-points changed 15 polarisations by 0.3% at most.", "Another quasi-random arrangement of the dopants changed 48 uniform barriers by 11% on average, and 37 meV per formula unit at most."], "starting_state": {"r²SCAN+rVV10": {"a_b_c_A": [5.255, 5.057, 5.096], "angles_deg": [89.9, 90.0, 90.0], "volume_per_cation_site_A3": 33.85, "by_element": {"Er": {"coordination": 6.4, "bond_A": 2.248, "bader_charge_e": 2.2}, "Hf": {"coordination": 6.7, "bond_A": 2.131, "bader_charge_e": 2.73}, "Zr": {"coordination": 6.6, "bond_A": 2.142, "bader_charge_e": 2.69}, "O": {"coordination": 3.4, "bond_A": 2.14, "bader_charge_e": -1.36}}, "mean_anion_shifts_from_fluorite_A": {"tetragonal_along_a": 0.343, "polar_along_c": 0.271, "antipolar_along_c": 0.267}, "mean_stress_in_the_plane_GPa": 0.2}, "gap_eV": {"r²SCAN+rVV10": 3.78, "HSE06": 4.89}}, "uniform_reversal": {"by the tetragonal structure": {"motion": "The threefold oxygens go back through their fluorite sites, and the same layers end polar.", "barrier_meV_per_formula_unit": {"r²SCAN+rVV10": 48.1, "r²SCAN": 48.0, "PBEsol": 45.9, "LDA": 42.3, "HSE06": 47.1}, "polarisation_uC_per_cm2": {"r²SCAN+rVV10": 49.0, "r²SCAN": 47.4, "PBEsol": 49.7, "LDA": 51.6}, "steepest_slope_as_a_field_there_and_back_MV_per_cm": {"r²SCAN+rVV10": [10.7, 9.2], "r²SCAN": [10.9, 9.0], "PBEsol": [10.3, 8.9], "LDA": [9.6, 8.9]}, "reversed_state's_energy_meV_per_formula_unit": {"r²SCAN+rVV10": 14.6, "r²SCAN": 14.5, "PBEsol": 13.4, "LDA": 13.1}, "r²SCAN+rVV10": {"tetragonal_minimum": "yes", "polarisation_normal_to_the_film_uC_per_cm2": 28.5, "anions'_mean_travel_against_the_cations_A": 0.537, "effective_charge_of_an_anion_over_that_travel_e": -1.96, "images": {"charge_switched_uC_per_cm2": [0.0, 6.0, 12.2, 19.4, 27.8, 36.5, 45.6, 58.5, 71.2, 77.8, 84.6, 91.4, 98.1], "energy_meV_per_formula_unit": [0.0, 6.2, 19.8, 33.2, 38.6, 34.7, 30.7, 39.5, 48.0, 44.5, 34.2, 21.2, 14.6], "largest_force_left_eV_per_A": 0.04}}, "top": {"r²SCAN+rVV10": {"a_b_c_A": [5.235, 5.078, 5.078], "angles_deg": [89.9, 90.4, 90.0], "volume_per_cation_site_A3": 33.74, "by_element": {"Er": {"coordination": 6.8, "bond_A": 2.259, "bader_charge_e": 2.21}, "Hf": {"coordination": 6.3, "bond_A": 2.122, "bader_charge_e": 2.73}, "Zr": {"coordination": 6.4, "bond_A": 2.14, "bader_charge_e": 2.69}, "O": {"coordination": 3.3, "bond_A": 2.137, "bader_charge_e": -1.36}}, "mean_anion_shifts_from_fluorite_A": {"tetragonal_along_a": 0.284, "polar_along_c": -0.111, "antipolar_along_c": -0.089}, "mean_stress_in_the_plane_GPa": -0.8}, "gap_eV": {"r²SCAN+rVV10": 4.21, "HSE06": 5.32}}}, "with the layers changing roles": {"motion": "The spacer layers turn polar as the polar ones turn into spacers. Halfway is the Pbcn structure, or the tetragonal one where the antipolar shift vanishes.", "barrier_meV_per_formula_unit": {"r²SCAN+rVV10": 48.5, "r²SCAN": 47.8, "PBEsol": 46.2, "LDA": 43.1, "HSE06": 46.5}, "polarisation_uC_per_cm2": {"r²SCAN+rVV10": 48.9, "r²SCAN": 47.0, "PBEsol": 49.4, "LDA": 51.4}, "steepest_slope_as_a_field_there_and_back_MV_per_cm": {"r²SCAN+rVV10": [10.7, 9.1], "r²SCAN": [10.6, 8.7], "PBEsol": [10.6, 8.5], "LDA": [9.6, 8.1]}, "reversed_state's_energy_meV_per_formula_unit": {"r²SCAN+rVV10": 15.6, "r²SCAN": 14.9, "PBEsol": 15.8, "LDA": 17.0}, "antipolar_shift_near_halfway_A": {"r²SCAN+rVV10": 0.02, "r²SCAN": 0.02, "PBEsol": 0.02, "LDA": 0.02}, "r²SCAN+rVV10": {"polarisation_normal_to_the_film_uC_per_cm2": 28.4, "anions'_mean_travel_against_the_cations_A": 0.535, "effective_charge_of_an_anion_over_that_travel_e": -1.96, "images": {"charge_switched_uC_per_cm2": [0.0, 5.7, 11.0, 16.5, 22.7, 30.1, 38.5, 51.0, 61.3, 70.2, 81.1, 89.9, 97.7], "energy_meV_per_formula_unit": [0.0, 5.3, 16.2, 28.4, 38.0, 41.8, 39.1, 37.1, 44.7, 48.5, 40.3, 24.4, 15.6], "largest_force_left_eV_per_A": 0.03}}, "top": {"r²SCAN+rVV10": {"a_b_c_A": [5.222, 5.087, 5.082], "angles_deg": [89.7, 90.5, 90.1], "volume_per_cation_site_A3": 33.75, "by_element": {"Er": {"coordination": 6.8, "bond_A": 2.262, "bader_charge_e": 2.21}, "Hf": {"coordination": 6.3, "bond_A": 2.122, "bader_charge_e": 2.73}, "Zr": {"coordination": 6.4, "bond_A": 2.14, "bader_charge_e": 2.69}, "O": {"coordination": 3.3, "bond_A": 2.137, "bader_charge_e": -1.36}}, "mean_anion_shifts_from_fluorite_A": {"tetragonal_along_a": 0.282, "polar_along_c": -0.105, "antipolar_along_c": 0.103}, "mean_stress_in_the_plane_GPa": -0.9}, "gap_eV": {"r²SCAN+rVV10": 4.11, "HSE06": 5.23}}}, "across the cation planes": {"motion": "The threefold oxygens go on through a plane of cations, by the Pbcm structure. That moves charge the opposite way to the other two routes.", "barrier_meV_per_formula_unit": {"r²SCAN+rVV10": 149.3, "r²SCAN": 160.2, "PBEsol": 150.8, "LDA": 150.3, "HSE06": 177.0}, "polarisation_uC_per_cm2": {"r²SCAN+rVV10": 66.5, "r²SCAN": 67.6, "PBEsol": 66.3, "LDA": 66.3}, "steepest_slope_as_a_field_there_and_back_MV_per_cm": {"r²SCAN+rVV10": [18.0, 16.4], "r²SCAN": [18.3, 17.3], "PBEsol": [18.2, 17.0], "LDA": [18.8, 17.4]}, "reversed_state's_energy_meV_per_formula_unit": {"r²SCAN+rVV10": 3.4, "r²SCAN": 3.5, "PBEsol": 3.1, "LDA": 2.9}, "r²SCAN+rVV10": {"polarisation_normal_to_the_film_uC_per_cm2": 38.7, "anions'_mean_travel_against_the_cations_A": 0.706, "effective_charge_of_an_anion_over_that_travel_e": -2.02, "images": {"charge_switched_uC_per_cm2": [0.0, 7.3, 17.6, 30.6, 46.9, 65.2, 84.1, 100.7, 114.8, 125.4, 133.0], "energy_meV_per_formula_unit": [0.0, 8.1, 41.0, 87.9, 130.9, 149.1, 132.2, 90.2, 42.4, 11.7, 3.4], "largest_force_left_eV_per_A": 0.05}}, "top": {"r²SCAN+rVV10": {"a_b_c_A": [5.299, 5.004, 5.024], "angles_deg": [91.3, 90.3, 90.1], "volume_per_cation_site_A3": 33.3, "by_element": {"Er": {"coordination": 6.2, "bond_A": 2.266, "bader_charge_e": 2.2}, "Hf": {"coordination": 6.2, "bond_A": 2.115, "bader_charge_e": 2.71}, "Zr": {"coordination": 6.0, "bond_A": 2.126, "bader_charge_e": 2.67}, "O": {"coordination": 3.1, "bond_A": 2.114, "bader_charge_e": -1.35}}, "mean_anion_shifts_from_fluorite_A": {"tetragonal_along_a": 0.354, "polar_along_c": 0.61, "antipolar_along_c": 0.61}, "mean_stress_in_the_plane_GPa": 1.5}, "gap_eV": {"r²SCAN+rVV10": 3.85, "HSE06": 4.88}}}}, "easiest_uniform_route": {"r²SCAN+rVV10": "by the tetragonal structure or with the layers changing roles (within 2 meV)", "r²SCAN": "with the layers changing roles or by the tetragonal structure (within 2 meV)", "PBEsol": "by the tetragonal structure or with the layers changing roles (within 2 meV)", "LDA": "by the tetragonal structure or with the layers changing roles (within 2 meV)", "HSE06": "with the layers changing roles or by the tetragonal structure (within 2 meV)"}, "lowest_free_path_found": {"search": "PET-MAD relaxed 14 paths, towards 3 reversed states. The one that was kept, by its r²SCAN+rVV10 top, began as the route by the tetragonal structure, taken as a moving front. It has 2 high summits in PET-MAD, of which r²SCAN+rVV10 refined 1.", "barrier_meV_per_formula_unit": {"r²SCAN+rVV10": 42.5, "r²SCAN": 42.6, "PBEsol": 40.1, "LDA": 36.2, "HSE06": 41.4}, "r²SCAN+rVV10": {"barrier_eV_per_cell": 1.36, "barrier_over_the_lowest_uniform_one": 0.88, "rows_of_oxygen_at_the_top": {"under a fifth of the way": 0, "on their way": 7, "over four fifths of the way": 1}}, "top": {"r²SCAN+rVV10": {"a_b_c_A": [5.233, 5.077, 5.081], "angles_deg": [89.8, 90.4, 90.1], "volume_per_cation_site_A3": 33.74, "by_element": {"Er": {"coordination": 6.9, "bond_A": 2.265, "bader_charge_e": 2.21}, "Hf": {"coordination": 6.4, "bond_A": 2.125, "bader_charge_e": 2.73}, "Zr": {"coordination": 6.4, "bond_A": 2.14, "bader_charge_e": 2.69}, "O": {"coordination": 3.3, "bond_A": 2.139, "bader_charge_e": -1.36}}, "mean_anion_shifts_from_fluorite_A": {"tetragonal_along_a": 0.284, "polar_along_c": -0.115, "antipolar_along_c": -0.091}, "mean_stress_in_the_plane_GPa": -0.6}, "gap_eV": {"r²SCAN+rVV10": 4.23, "HSE06": 5.36}}}, "changes": {"from": "Hf0.5Zr0.5O2 with Er on 6.25% of the cation sites and compensating vacancies on 1.56% of the O sites, stress-free", "the barrier to uniform reversal by the tetragonal structure, in meV per formula unit": {"r²SCAN+rVV10": 2.1, "r²SCAN": 0.9, "PBEsol": 2.2, "LDA": 3.0, "HSE06": 2.4, "methods_agree_on_the_sign": "too close to tell"}, "the barrier to uniform reversal with the layers changing roles, in meV per formula unit": {"r²SCAN+rVV10": -0.2, "r²SCAN": -0.6, "PBEsol": -0.4, "LDA": 0.0, "HSE06": 0.0, "methods_agree_on_the_sign": "too close to tell"}, "the barrier to uniform reversal across the cation planes, in meV per formula unit": {"r²SCAN+rVV10": 1.9, "r²SCAN": 1.2, "PBEsol": 1.3, "LDA": 3.3, "HSE06": -0.5, "methods_agree_on_the_sign": "too close to tell"}, "the barrier on the lowest free path found, in meV per formula unit": {"r²SCAN+rVV10": 1.8, "r²SCAN": 1.4, "PBEsol": 1.7, "LDA": 2.2, "HSE06": 2.0, "methods_agree_on_the_sign": "too close to tell"}, "the polarisation that reverses by the tetragonal structure, in μC/cm²": {"r²SCAN+rVV10": 0.0, "r²SCAN": 0.0, "PBEsol": 0.1, "LDA": 0.0, "methods_agree_on_the_sign": "too close to tell"}, "the polarisation that reverses across the cation planes, in μC/cm²": {"r²SCAN+rVV10": 0.0, "r²SCAN": 0.0, "PBEsol": 0.0, "LDA": 0.0, "methods_agree_on_the_sign": "too close to tell"}}, "r²SCAN+rVV10_structure_at_the_top_by_the_tetragonal_structure": {"cell_A": [[10.47, 0.046, -0.023], [-0.051, 10.155, -0.023], [-0.051, 0.046, 10.155]], "fractional_positions": {"Er": "0.9912 0.0057 0.0234; 0.2509 0.5078 0.2799", "Hf": "0.9926 0.0059 0.5264; 0.0001 0.2563 0.7745; 0.9923 0.5026 0.5253; 0.0128 0.7505 0.2737; 0.2418 0.2448 0.5279; 0.2406 0.7403 0.5274; 0.5123 0.2414 0.2840; 0.4991 0.2520 0.7778; 0.5125 0.5117 0.0149; 0.4953 0.5033 0.5238; 0.5092 0.7419 0.2754; 0.7575 0.0061 0.7735; 0.7375 0.2460 0.0312; 0.7435 0.2431 0.5322; 0.7408 0.7563 0.0229", "Zr": "0.0131 0.2482 0.2746; 0.9933 0.5100 0.0293; 0.0038 0.7480 0.7761; 0.2537 0.0016 0.2731; 0.2532 0.9989 0.7694; 0.2357 0.2369 0.0092; 0.2557 0.5046 0.7779; 0.2431 0.7515 0.0232; 0.4933 0.0045 0.0230; 0.4898 0.0040 0.5241; 0.5020 0.7539 0.7680; 0.7629 0.0056 0.2792; 0.7590 0.5026 0.2770; 0.7572 0.5062 0.7759; 0.7452 0.7464 0.5228", "O": "0.1442 0.1247 0.1465; 0.1043 0.1094 0.3923; 0.1439 0.1111 0.6394; 0.1081 0.1279 0.8884; 0.1116 0.3725 0.1324; 0.1579 0.3535 0.3887; 0.0875 0.3588 0.6288; 0.1543 0.3667 0.8772; 0.1413 0.6277 0.1406; 0.1043 0.6186 0.4005; 0.1444 0.6107 0.6462; 0.1052 0.6193 0.8944; 0.0992 0.8677 0.1416; 0.1714 0.8571 0.3814; 0.0876 0.8589 0.6278; 0.1542 0.8656 0.8811; 0.3911 0.1582 0.1443; 0.3559 0.1342 0.4017; 0.3945 0.1298 0.6529; 0.3520 0.1232 0.8954; 0.4152 0.3883 0.3736; 0.3428 0.3810 0.6373; 0.3989 0.3762 0.9099; 0.4005 0.6155 0.1471; 0.3646 0.6447 0.4054; 0.3949 0.6259 0.6510; 0.3580 0.6292 0.8994; 0.3379 0.8996 0.1187; 0.4218 0.8992 0.3629; 0.3408 0.8824 0.6249; 0.4051 0.8855 0.8754; 0.6397 0.1144 0.1521; 0.6114 0.1123 0.4043; 0.6410 0.1218 0.6544; 0.5982 0.1354 0.9047; 0.5778 0.3657 0.1396; 0.6658 0.3572 0.3865; 0.5899 0.3663 0.6404; 0.6528 0.3823 0.8963; 0.6516 0.6172 0.1408; 0.6068 0.6090 0.3924; 0.6447 0.6170 0.6415; 0.6079 0.6321 0.8906; 0.5798 0.8534 0.1226; 0.6665 0.8523 0.3703; 0.5900 0.8637 0.6268; 0.6517 0.8816 0.8859; 0.8850 0.1454 0.1512; 0.8581 0.1359 0.4032; 0.8954 0.1345 0.6482; 0.8452 0.1443 0.8924; 0.8389 0.3940 0.1243; 0.9155 0.3928 0.3743; 0.8404 0.3875 0.6307; 0.9103 0.3962 0.8774; 0.8974 0.6370 0.1530; 0.8563 0.6313 0.4020; 0.8950 0.6324 0.6498; 0.8534 0.6358 0.9027; 0.8338 0.8903 0.1295; 0.9184 0.8921 0.3748; 0.8344 0.8970 0.6186; 0.8992 0.8865 0.8669"}}, "run_times": ["tighter r²SCAN+rVV10 relaxations of the phases in our DFT code, 6 runs (95 atoms): 59 to 109 s each on 8 vCPUs (AMD EPYC 9755, Intel Xeon).", "one route's r²SCAN+rVV10 relaxations and elastic bands in our DFT code, with starts and steps from PET-MAD, 3 runs (95 atoms): 829 to 1,283 s each on 8 vCPUs (AMD EPYC 9755).", "a search for paths with PET-MAD, and its r²SCAN+rVV10 saddles in our DFT code, 2 runs (95 atoms): 1,059 to 1,780 s each on 16 vCPUs (AMD EPYC 9755, Intel Xeon 6975P-C).", "r²SCAN+rVV10 single points in our DFT code, with a search for lower electronic states and Bader charges (95 atoms): 1,883 s on 8 vCPUs (AMD EPYC 9755).", "the phases, bands and saddle relaxed again in r²SCAN, in our DFT code, with steps from PET-MAD (95 atoms): 2,262 s on 8 vCPUs (AMD EPYC 9755).", "tighter r²SCAN relaxations of the phases in our DFT code (95 atoms): 544 s on 8 vCPUs (AMD EPYC 9755).", "r²SCAN single points in our DFT code, with a search for lower electronic states (95 atoms): 1,050 s on 8 vCPUs (AMD EPYC 9755).", "the phases, bands and saddle relaxed again in PBEsol, in our DFT code, with steps from PET-MAD (95 atoms): 1,328 s on 8 vCPUs (AMD EPYC 9755).", "tighter PBEsol relaxations of the phases in our DFT code (95 atoms): 216 s on 8 vCPUs (AMD EPYC 9755).", "PBEsol single points in our DFT code, with a search for lower electronic states (95 atoms): 725 s on 8 vCPUs (AMD EPYC 9755).", "the phases, bands and saddle relaxed again in LDA, in our DFT code, with steps from PET-MAD (95 atoms): 1,520 s on 8 vCPUs (AMD EPYC 9755).", "tighter LDA relaxations of the phases in our DFT code (95 atoms): 174 s on 8 vCPUs (AMD EPYC 9755).", "LDA single points in our DFT code, with a search for lower electronic states (95 atoms): 492 s on 8 vCPUs (AMD EPYC 9755).", "HSE06 single points in our DFT code, with a search for lower electronic states (95 atoms): 76 s on one H100.", "r²SCAN+rVV10 single points in our DFT code, with a search for lower electronic states and Berry phases (95 atoms): 2,583 s on 8 vCPUs (AMD EPYC 9755).", "r²SCAN single points in our DFT code, with a search for lower electronic states and Berry phases (95 atoms): 2,061 s on 8 vCPUs (AMD EPYC 9755).", "PBEsol single points in our DFT code, with a search for lower electronic states and Berry phases (95 atoms): 1,640 s on 8 vCPUs (AMD EPYC 9755).", "LDA single points in our DFT code, with a search for lower electronic states and Berry phases (95 atoms): 1,511 s on 8 vCPUs (AMD EPYC 9755)."]}